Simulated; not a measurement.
{"formula": "C12H12I3N2Sb", "space_group": "P-1", "property": "effective masses", "method": {"name": "r²SCAN+rVV10 without spin–orbit coupling or phonons, as the bare bands' conductivity masses, averaged over each edge's carriers at 300 K", "program": "The DFT code and BoltzTraP2 26.3.1", "known_error": "We have no test on bands as narrow as its holes', whose masses depend strongly on the functional, and whose real carriers often hop as small polarons, while in our tests the electrons' masses of 12 semiconductors were 8% off HSE06's."}, "notes": ["A carrier's mass is the harmonic mean over directions.", "The distance to the next band is the least at one k-point, among the states within 0.1 eV of the edge.", "A density-of-states mass gives the effective density of states at 300 K, and can lie under the conductivity mass where a band isn't parabolic.", "Spin–orbit coupling on its heavy atoms can change the masses markedly.", "Coordinates of k are in the reciprocal axes of the conventional cell.", "The remaining notes are on the crystal's structure and ground state.", "The gap in r²SCAN+rVV10 is typically 20 to 30% too narrow, by our tests.", "With spin–orbit coupling a gap in r²SCAN+rVV10 is usually too narrow, so it needn't be nearer the real one than the gap without."], "caution": "The crystal's structure or ground state is in some doubt; see the notes after the results.", "structure": {"cell": {"a": 9.054, "b": 9.932, "c": 10.985, "alpha": 63.76, "beta": 73.96, "gamma": 85.38}, "sites": [["N", "2i", 0.122, 0.1317, 0.1912], ["N", "2i", 0.2636, 0.2492, 0.7146], ["H", "2i", 0.028, 0.6964, 0.8542], ["H", "2i", 0.099, 0.4075, 0.7021], ["H", "2i", 0.153, 0.4934, 0.1253], ["H", "2i", 0.2861, 0.9738, 0.2324], ["H", "2i", 0.2762, 0.6025, 0.677], ["H", "2i", 0.3007, 0.4533, 0.3611], ["H", "2i", 0.3657, 0.7121, 0.3017], ["H", "2i", 0.4243, 0.5571, 0.1012], ["H", "2i", 0.4417, 0.1055, 0.7225], ["H", "2i", 0.4393, 0.3147, 0.3908], ["H", "2i", 0.4404, 0.5851, 0.867], ["H", "2i", 0.48, 0.1493, 0.2165], ["C", "2i", 0.0861, 0.2746, 0.1601], ["C", "2i", 0.1872, 0.3792, 0.1491], ["C", "2i", 0.2183, 0.3853, 0.7023], ["C", "2i", 0.2617, 0.09, 0.2088], ["C", "2i", 0.3177, 0.493, 0.6885], ["C", "2i", 0.3315, 0.3358, 0.1716], ["C", "2i", 0.3687, 0.1881, 0.1997], ["C", "2i", 0.4102, 0.2165, 0.7135], ["C", "2i", 0.4193, 0.4296, 0.3203], ["C", "2i", 0.4412, 0.4411, 0.1713], ["C", "2i", 0.4708, 0.4604, 0.6873], ["C", "2i", 0.4838, 0.6817, 0.2999], ["Sb", "2i", 0.0675, 0.0565, 0.7697], ["I", "2i", 0.0319, 0.7289, 0.4655], ["I", "2i", 0.1985, 0.8299, 0.0312], ["I", "2i", 0.2866, 0.9445, 0.6008]], "relaxed_in": "r²SCAN+rVV10", "starting_structure": "a measured one from the Crystallography Open Database"}, "values": {"electron_mass_mₑ": 2.3, "electron_masses_by_direction_mₑ": {"at 5° from [110]": 1.1, "at 14° from [1−10]": 3.8, "at 14° from the normal to the ab plane": 9.1}, "electron_density_of_states_mass_mₑ": 3.3, "effective_density_of_conduction_states_at_300_K_per_cm3": 1.5e+20, "conduction_bottom_at": "zone-boundary point k = (0.5, −0.5, 0)", "distance_to_the_next_conduction_band_eV": 0.03, "hole_mass_mₑ": 4.2, "hole_masses_by_direction_mₑ": {"at 22° from [10−1]": 2.2, "at 3° from [111]": 5.5, "at 11° from [01−1]": 12}, "hole_density_of_states_mass_mₑ": 3.6, "effective_density_of_valence_states_at_300_K_per_cm3": 1.7e+20, "valence_top_at": "zone-boundary point k = (0.5, −0.5, 0)", "distance_to_the_next_valence_band_eV": 0.26}, "ground_state": {"method": "r²SCAN+rVV10", "program": "dft", "energy_above_hull_meV_per_atom": 182, "magnetic_order": "none"}, "notes_on_the_results": {"notes": ["The remaining notes are on the crystal's structure and ground state.", "The ground state's band edges weren't searched for again with spin–orbit coupling, so its gap with that may be too wide."]}, "run_times": {"this_property": ["r²SCAN+rVV10 single point with band energies, 5 runs (60 atoms, 12 k-points): from 29 s (bands at 42 k-points) to 1.8 min (bands at 320 k-points) on 16 vCPUs (AMD EPYC), summing to 6.6 min.", "BoltzTraP2, band interpolation and Boltzmann transport (60 atoms, 6 bands, 549 irreducible k-points): 8 s on 4 vCPUs (AMD EPYC).", "Together these used 1.8 vCPU-hours."]}}